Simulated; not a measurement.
{"formula": "Ca2(SO3)2·H2O", "space_group": "Pbcn", "property": "elastic stiffness", "method": {"name": "r²SCAN, from the stresses under strains of about 1% with the atoms relaxed, at 0 K", "program": "dft", "known_error": "In our tests of r²SCAN on semiconductors and insulators without moments, the bulk modulus was typically 6% from the measured one (167 crystals), and the shear modulus 4%, mostly too high (57)."}, "notes": ["The constants are the independent ones, in Voigt's notation, with x along a and y in the plane of a and b.", "The first three moduli are a polycrystal's, as Hill's means of Reuss's and Voigt's bounds, and they give the sound speeds and the Debye temperature. The hydrostatic bulk modulus is a single crystal's, in the limit of zero pressure. The minimum conductivity is Cahill's estimate of what vibrations alone would carry in the same solid fully disordered, at high temperature, and isn't the crystal's.", "An elastically stable crystal can still have unstable vibrations.", "The remaining notes are on the crystal's structure and ground state.", "The gap in r²SCAN is typically 20 to 30% too narrow, by our tests."], "values": {"bulk_modulus_GPa": 57.2, "shear_modulus_GPa": 25.1, "young_modulus_GPa": 65.7, "poisson_ratio": 0.31, "elastically_stable": true, "elastic_constants_GPa": {"C11": 96.9, "C12": 49.3, "C13": 55.8, "C22": 68.9, "C23": 33.6, "C33": 90.3, "C44": 22.9, "C55": 37.5, "C66": 33.2}, "density_g_per_cm3": 2.54, "hydrostatic_bulk_modulus_GPa": 55.0, "bulk_modulus_bounds_GPa": [55.0, 59.3], "shear_modulus_bounds_GPa": [23.7, 26.5], "universal_anisotropy_index": 0.68, "bulk_over_shear_modulus": 2.28, "young_moduli_along_x_y_z_GPa": [48.0, 43.4, 57.5], "linear_compressibilities_along_x_y_z_per_TPa": [1.34, 10.5, 6.36], "longitudinal_sound_speed_km_per_s": 5.97, "transverse_sound_speed_km_per_s": 3.14, "mean_sound_speed_km_per_s": 3.52, "debye_temperature_K": 445, "minimum_lattice_thermal_conductivity_W_per_m_K": 1.2}, "structure": {"cell": {"a": 10.741, "b": 6.376, "c": 9.866}, "sites": [["Ca", "8d", 0.1442, 0.0204, 0.1295], ["H", "8d", 0.0463, 0.3576, 0.309], ["S", "8d", 0.1302, 0.3347, 0.8818], ["O", "4c", 0, 0.2612, 0.25], ["O", "8d", 0.0506, 0.1377, 0.9022], ["O", "8d", 0.2105, 0.283, 0.7587], ["O", "8d", 0.2164, 0.327, 0.0043]], "relaxed_in": "r²SCAN", "starting_structure": "a measured one from the Crystallography Open Database"}, "ground_state": {"method": "r²SCAN", "program": "dft", "energy_above_hull_meV_per_atom": 62, "magnetic_order": "none"}, "run_times": {"this_property": ["r²SCAN relaxation in a fixed cell for the elastic constants, 7 runs (52 atoms, 45 k-points): from 61 s (7 steps) to 3.0 min (8 steps) on 16 vCPUs (Intel Xeon), summing to 12 min."]}}